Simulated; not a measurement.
{"formula": "MnNi6Ir", "space_group": "P4/mmm", "property": "Mössbauer parameters", "of": {"nucleus": "193Ir"}, "method": {"name": "r²SCAN", "program": "dft", "known_error": "These runs use the DFT code's usual PAW data, as the ground state did."}, "notes": ["The hyperfine field rests on the calculated magnetic order, leaves out its orbital and dipolar parts, which can be as large, and isn't given as a value. It has hardly been tested at this nucleus, and may be several times off.", "Spin–orbit coupling is left out, which can move the gradients at and beside Ir. In our tests it moved some heavy elements' by next to nothing, and Bi's in Bi₂Se₃ by over half.", "The gradients are those of the magnetic state, whose order, uneven filling of the orbitals or slight distortion can give a site a gradient or an asymmetry that the structure's symmetry forbids.", "The remaining notes are on the crystal's structure and ground state.", "The magnetic orders were compared without spin–orbit coupling, which is strong on Ir, and can change which is lowest.", "r²SCAN can give a metal moments that are too large, or that the real one lacks, and can choose the wrong order."], "values": {"sites": {"Ir": {"isomer_shift_mm_per_s": 1.01, "quadrupole_splitting_mm_per_s": 0.54, "Vzz_1e21_V_per_m2": 3.53, "asymmetry": 0, "Vzz_axis": "along c", "contact_hyperfine_field_T": null}}}, "structure": {"cell": {"a": 5.046, "c": 3.615}, "sites": [["Mn", "1a", 0, 0, 0], ["Ni", "2f", 0, 0.5, 0], ["Ni", "4k", 0.2512, 0.2512, 0.5], ["Ir", "1c", 0.5, 0.5, 0]], "relaxed_in": "r²SCAN", "starting_structure": "a calculated one from the Alexandria database"}, "ground_state": {"method": "r²SCAN", "program": "dft", "energy_above_hull_meV_per_atom": 31, "magnetic_order": "ferromagnetic"}, "notes_on_the_results": {"notes": ["The parameters are for atoms at rest. Velocities are for the γ ray of 73 keV. The splitting has the sign of eQVzz, for the ground level's tabulated quadrupole moment Q of +751 mb (Stone, IAEA, INDC(NDS)-0833, 2021).", "At Ir the calculation gives a contact hyperfine field of −46.3 T, counted as positive along the crystal's net spin moment.", "By Löwdin's projections in the DFT code, Ir's d orbitals hold 8.07 electrons, and dxy + dx²−y² − (dxz + dyz)/2 − dz² is −0.02, with z along the axis of Vzz. These counts move charge from anions to cations, so they compare only between sites with like neighbours, and to about 0.03 electron. A positive imbalance makes Vzz more positive, but uneven p orbitals, which aren't counted, often outweigh it.", "The isomer shift is against Ir metal, from the density at the nucleus by a straight line that is fitted to the measured shifts of 7 sites. So few sites make the known error itself unsure, and five of them are complex ions, which we calculated in salts of our own choice."]}, "run_times": {"this_property": ["r²SCAN single point with electric field gradients (8 atoms, 4,096 k-points, spin-polarised): 71 s on 16 vCPUs (Intel Xeon).", "r²SCAN single point with electric field gradients on a coarser k-mesh as a check (8 atoms, 1,944 k-points, spin-polarised): 2.8 min on 4 vCPUs (Intel Xeon).", "r²SCAN single point (8 atoms, 882 k-points, spin-polarised): 2.2 min on 4 vCPUs (Intel Xeon).", "Together these used 39 vCPU-minutes."]}}